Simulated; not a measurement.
{"material": "YSi on GaP(001)", "family": "semiconductors under one contact", "design": {"semiconductor": "GaP", "face": "(001)", "contact": "YSi"}, "name": "YSi on GaP(001)", "semiconductor": "GaP", "semiconductor_face": "(001)", "contact": "YSi", "contact_structure": "CrB type", "contact_space_group": "Cmcm", "spin": "none, so any magnetic order is left out", "terminating_element": null, "segregated_element": null, "method": "Periodic cells of alternating semiconductor and contact, each with two interfaces and its own orientation of the contact, which takes the strain. The learned potential PET-MAD chose each cell's endings and arrangement. Our DFT code then relaxed all but the semiconductor's middle in r²SCAN (PAW, 480 eV). A barrier joins r²SCAN's Fermi level to the bulk's HSE06 band edges through the electrostatic potential in that middle, with spin–orbit coupling in the valence edge. It and the interface energy are means of the cell's two interfaces. The interface energy is against the bulk semiconductor and the strained contact, whose strain energy is the learned potential's, at the chemical potentials given, which are in the middle of any range that is left free, and against the pure element for any added atoms. That with no reservoir has each cell at the potentials that favour it least, of those that the two crystals allow. A relaxation has settled once its forces are under 0.12 eV/Å and the next step promises under 0.03 eV, or once they are under 0.35 eV/Å and two steps have gained under 0.03 eV.", "check_against_measurements": {"summary": "The calculated electron barriers were compared with 84 published values, for cleanly laid metals and a few silicides on 16 semiconductors, and their difference between two semiconductors under one contact was 0.42 eV off (root mean square), or 0.38 eV without two partly finished cases. Diamond, SiC, GaN and ZnO were then set aside, as their barriers had been 0.6 to 1.2 eV off in separate checks of changing the contact, and on the other eleven it was 0.30 eV off, against 0.58 eV for predicting none, with barriers that were 0.16 eV too low on average, and nearly 0.4 eV on ZnS, ZnTe and CdTe. The difference between two contacts on one III–V crystal was worse than predicting none, and so was that between two nitrides or other such compounds on Si or Ge. On Ge, counting a later comparison, six of the seven contacts that were calculated under 0.35 eV measure 0.49 to 0.60. The ordered alloys, InAs, GaSb, AlSb, AlP, BP, BAs, BeTe, CdSe, the polar faces of CdS, compound contacts on any of these but Si and Ge, hole barriers, interface energies and the effect of changing the face are unchecked.", "properties": {"electron barrier": {"bar": "missed, with an error in a change of 0.42 eV, against a bar of 0.40 and 1.50 for predicting no change, once two partly finished cases are counted", "least_change_taken_as_resolved": "0.45 eV"}}, "failed": {"a barrier's change between two contacts on one III–V crystal": "an error in a change of 0.22 eV, against a bar of 0.40 and 0.17 for predicting no change", "a barrier's change between two nitrides or other such compounds on Si or Ge": "an error in a change of 0.36 eV, against a bar of 0.40 and 0.26 for predicting no change"}}, "notes": ["every interface is clean and at 0 K; the search lets the outer 3 to 4 Å of each crystal mix, which for a reactive metal can take up most or all of the contact, as that may be only 11 Å thick", "the search is short and can miss the lowest arrangement, and the barriers have no image lowering or band bending", "the k-mesh is shifted to leave out the zone's centre, so states at a band's very edge aren't sampled; a negative barrier means that the Fermi level lies in the band, and its size is rough", "VASP supplied the band edges' small steps from the k-mesh to the true extrema, and the spin–orbit shift"], "caution": "Some of these results are doubtful; see the notes after them.", "electron_barrier_eV": 1.05, "hole_barrier_eV": 1.19, "hse06_band_gap_eV": 2.23, "interface_energy_J_per_m2": -0.35, "interface_energy_with_no_reservoir_J_per_m2": 0.87, "values_are": "means over the cells", "cells_without_a_result": 0, "barrier_standard_error_eV": 0.17, "barrier_standard_error_is": "from these cells' scatter", "chemical_potentials_against_the_elements_eV": {"Ga": -0.53, "P": -0.53, "Y": -0.92, "Si": -0.92}, "cells": [{"contact_face": "(110)", "contact_strains_percent": [1.4, 0.4], "area_angstrom2": 89.1, "formula": "Ga48P54Si24Y34", "electron_barrier_eV": 0.91, "hole_barrier_eV": 1.32, "interface_energy_J_per_m2": -0.26, "rough_electron_barriers_at_the_semiconductors_upper_and_lower_faces_from_the_field_in_its_middle_eV": [0.65, 1.17], "k_mesh": [4, 2, 1], "largest_force_eV_per_angstrom": 0.166, "relaxation_settled": true, "thickest_mixed_layer_angstrom": 2.2, "contact_atoms": 58, "contact_atoms_over_3.6_angstrom_from_the_semiconductors": 40, "structure_from_the_learned_potential": {"lattice_angstrom": [[7.707, 0.0, 0.0], [0.0, 11.561, 0.0], [-3.849, 0.05, 38.031]], "species": ["Si", "Si", "Si", "Si", "Si", "Si", "Si", "Si", "Y", "Y", "Y", "Y", "Y", "Y", "Y", "Y", "P", "P", "P", "P", "P", "P", "Y", "Y", "Ga", "Ga", "Ga", "Ga", "Ga", "Ga", "P", "P", "P", "P", "P", "P", "Ga", "Ga", "Ga", "Ga", "Ga", "Ga", "P", "P", "P", "P", "P", "P", "Ga", "Ga", "Ga", "Ga", "Ga", "Ga", "P", "P", "P", "P", "P", "P", "Ga", "Ga", "Ga", "Ga", "Ga", "Ga", "P", "P", "P", "P", "P", "P", "Ga", "Ga", "Ga", "Ga", "Ga", "Ga", "P", "P", "P", "P", "P", "P", "Ga", "Ga", "Ga", "Ga", "Ga", "Ga", "P", "P", "P", "P", "P", "P", "Ga", "Ga", "Ga", "Ga", "Ga", "Ga", "P", "P", "P", "P", "P", "P", "Ga", "Ga", "Ga", "Ga", "Ga", "Ga", "P", "P", "P", "P", "P", "P", "Y", "Y", "Y", "Y", "Y", "Y", "Y", "Y", "Si", "Si", "Si", "Si", "Si", "Si", "Si", "Si", "Y", "Y", "Y", "Y", "Y", "Y", "Y", "Y", "Si", "Si", "Si", "Si", "Si", "Si", "Si", "Si", "Y", "Y", "Y", "Y", "Y", "Y", "Y", "Y"], "cartesian_positions_angstrom": [[-0.007, 8.149, -15.059], [3.846, 8.155, -15.017], [-0.006, 2.313, -14.827], [3.848, 2.325, -14.825], [1.991, 6.665, -14.442], [5.705, 6.665, -14.441], [1.927, 0.781, -14.364], [5.771, 0.78, -14.364], [1.929, 9.55, -13.328], [5.763, 9.55, -13.327], [5.775, 3.813, -13.117], [1.922, 3.813, -13.118], [-0.006, 6.794, -12.455], [-0.005, 0.669, -12.117], [3.849, 0.754, -12.098], [3.848, 6.893, -12.084], [3.854, 9.62, -10.868], [5.825, 2.113, -10.905], [1.872, 2.112, -10.903], [0.001, 9.552, -10.8], [5.923, 5.651, -10.796], [1.774, 5.646, -10.796], [7.702, 3.694, -9.758], [-0.002, 7.27, -9.291], [5.69, 9.819, -9.28], [2.017, 9.821, -9.28], [5.066, 1.953, -8.712], [2.643, 1.956, -8.714], [5.055, 5.743, -8.63], [2.648, 5.746, -8.632], [1.993, 7.843, -7.566], [5.714, 7.841, -7.567], [1.943, 11.548, -7.619], [5.768, 11.546, -7.619], [5.795, 3.848, -7.422], [1.914, 3.848, -7.424], [3.855, -0.048, -6.183], [3.853, 3.837, -6.05], [3.854, 7.747, -6.074], [0.0, -0.008, -6.213], [0.0, 3.853, -6.052], [-0.002, 7.733, -6.105], [3.854, 1.927, -4.769], [3.854, 5.781, -4.769], [3.854, 9.634, -4.769], [0.0, 1.927, -4.769], [0.0, 5.781, -4.769], [0.0, 9.634, -4.769], [5.781, 9.634, -3.406], [5.781, 1.927, -3.406], [5.781, 5.781, -3.406], [1.927, 9.634, -3.406], [1.927, 1.927, -3.406], [1.927, 5.781, -3.406], [5.781, 0.0, -2.044], [5.781, 3.854, -2.044], [5.781, 7.708, -2.044], [1.927, 0.0, -2.044], [1.927, 3.854, -2.044], [1.927, 7.708, -2.044], [0.0, 7.708, -0.681], [0.0, 0.0, -0.681], [0.0, 3.854, -0.681], [3.854, 7.708, -0.681], [3.854, 0.0, -0.681], [3.854, 3.854, -0.681], [0.0, 9.634, 0.681], [0.0, 1.927, 0.681], [0.0, 5.781, 0.681], [3.854, 9.634, 0.681], [3.854, 1.927, 0.681], [3.854, 5.781, 0.681], [1.927, 5.781, 2.044], [1.927, 9.634, 2.044], [1.927, 1.927, 2.044], [5.781, 5.781, 2.044], [5.781, 9.634, 2.044], [5.781, 1.927, 2.044], [1.927, 7.708, 3.406], [1.927, 0.0, 3.406], [1.927, 3.854, 3.406], [5.781, 7.708, 3.406], [5.781, 0.0, 3.406], [5.781, 3.854, 3.406], [3.854, 3.854, 4.769], [3.854, 7.708, 4.769], [3.854, 0.0, 4.769], [7.708, 3.854, 4.769], [7.708, 7.708, 4.769], [7.708, 0.0, 4.769], [3.853, 5.769, 6.137], [3.852, 9.645, 6.141], [3.853, 1.926, 6.139], [7.706, 5.769, 6.137], [7.706, 9.645, 6.141], [7.707, 1.926, 6.139], [1.926, 5.788, 7.486], [5.78, 1.925, 7.484], [1.926, 1.925, 7.484], [5.78, 5.788, 7.486], [5.78, 9.628, 7.493], [1.926, 9.628, 7.493], [5.78, 7.704, 8.837], [1.926, 7.704, 8.837], [1.926, 3.839, 8.87], [5.78, 3.839, 8.87], [5.78, 0.016, 8.876], [1.926, 0.016, 8.876], [3.854, 7.695, 10.174], [0.001, 7.695, 10.174], [3.853, 3.837, 10.226], [-0.0, 3.837, 10.226], [3.854, 0.027, 10.234], [0.0, 0.027, 10.234], [7.703, 9.576, 11.601], [3.85, 9.576, 11.601], [3.846, 5.829, 11.62], [7.7, 5.829, 11.62], [3.85, 1.931, 11.81], [7.704, 1.931, 11.81], [5.775, 4.277, 12.854], [1.921, 4.277, 12.854], [1.923, 11.078, 12.878], [5.777, 11.078, 12.878], [-0.0, 7.759, 13.806], [3.853, 7.759, 13.807], [-0.002, 1.933, 14.504], [3.851, 1.933, 14.504], [-0.002, 4.879, 15.153], [3.852, 4.879, 15.154], [3.854, 10.698, 15.178], [-0.0, 10.698, 15.178], [5.782, 9.166, 15.571], [1.928, 9.166, 15.571], [1.924, 3.494, 15.897], [5.778, 3.494, 15.897], [1.926, 0.582, 16.964], [1.924, 6.412, 16.804], [5.78, 0.582, 16.964], [5.778, 6.412, 16.804], [-0.0, 9.345, 17.938], [-0.002, 3.585, 18.06], [3.853, 9.346, 17.937], [3.852, 3.584, 18.058], [-0.002, 6.526, 19.084], [-0.001, 0.75, 19.182], [3.852, 6.532, 19.083], [3.853, 0.748, 19.181], [1.935, 5.067, 19.726], [1.926, 10.809, 19.703], [5.771, 5.067, 19.726], [5.782, 10.809, 19.703], [1.928, 2.224, 20.897], [1.919, 8.007, 20.783], [5.777, 2.224, 20.897], [5.784, 8.007, 20.784], [-0.001, 10.964, 21.958], [-0.002, 5.18, 21.965], [3.853, 10.966, 21.961], [3.852, 5.202, 22.017]]}, "structure_relaxed_in_r2scan": {"lattice_angstrom": [[7.707, 0.0, 0.0], [0.0, 11.561, 0.0], [-3.85, -0.196, 38.204]], "species": ["Si", "Si", "Si", "Si", "Si", "Si", "Si", "Si", "Y", "Y", "Y", "Y", "Y", "Y", "Y", "Y", "P", "P", "P", "P", "P", "P", "Y", "Y", "Ga", "Ga", "Ga", "Ga", "Ga", "Ga", "P", "P", "P", "P", "P", "P", "Ga", "Ga", "Ga", "Ga", "Ga", "Ga", "P", "P", "P", "P", "P", "P", "Ga", "Ga", "Ga", "Ga", "Ga", "Ga", "P", "P", "P", "P", "P", "P", "Ga", "Ga", "Ga", "Ga", "Ga", "Ga", "P", "P", "P", "P", "P", "P", "Ga", "Ga", "Ga", "Ga", "Ga", "Ga", "P", "P", "P", "P", "P", "P", "Ga", "Ga", "Ga", "Ga", "Ga", "Ga", "P", "P", "P", "P", "P", "P", "Ga", "Ga", "Ga", "Ga", "Ga", "Ga", "P", "P", "P", "P", "P", "P", "Ga", "Ga", "Ga", "Ga", "Ga", "Ga", "P", "P", "P", "P", "P", "P", "Y", "Y", "Y", "Y", "Y", "Y", "Y", "Y", "Si", "Si", "Si", "Si", "Si", "Si", "Si", "Si", "Y", "Y", "Y", "Y", "Y", "Y", "Y", "Y", "Si", "Si", "Si", "Si", "Si", "Si", "Si", "Si", "Y", "Y", "Y", "Y", "Y", "Y", "Y", "Y"], "cartesian_positions_angstrom": [[-0.003, 8.36, -15.268], [3.85, 8.39, -15.224], [-0.003, 2.612, -14.969], [3.851, 2.647, -14.976], [1.98, 6.925, -14.55], [5.721, 6.926, -14.551], [1.923, 1.1, -14.511], [5.778, 1.1, -14.511], [1.959, 9.844, -13.568], [5.74, 9.844, -13.569], [5.748, 4.082, -13.197], [1.953, 4.081, -13.196], [-0.003, 7.098, -12.537], [-0.003, 0.907, -12.224], [3.851, 1.043, -12.218], [3.851, 7.212, -12.16], [3.85, 9.952, -11.244], [5.829, 2.376, -10.966], [1.873, 2.375, -10.965], [-0.005, 9.698, -11.58], [5.912, 5.944, -10.84], [1.79, 5.943, -10.839], [7.705, 4.004, -9.819], [-0.001, 7.818, -9.364], [5.701, 9.894, -9.519], [2.001, 9.896, -9.515], [5.093, 1.972, -8.765], [2.614, 1.973, -8.765], [5.08, 5.832, -8.634], [2.625, 5.832, -8.634], [1.944, 7.779, -7.446], [5.762, 7.777, -7.445], [1.969, 11.571, -7.647], [5.74, 11.57, -7.648], [5.788, 3.868, -7.486], [1.918, 3.869, -7.485], [3.855, -0.03, -6.21], [3.853, 3.851, -6.079], [3.853, 7.743, -6.089], [0.0, 0.006, -6.27], [-0.0, 3.855, -6.096], [0.0, 7.688, -6.088], [3.854, 1.927, -4.769], [3.854, 5.781, -4.769], [3.854, 9.634, -4.769], [0.0, 1.927, -4.769], [0.0, 5.781, -4.769], [0.0, 9.634, -4.769], [5.781, 9.634, -3.406], [5.781, 1.927, -3.406], [5.781, 5.781, -3.406], [1.927, 9.634, -3.406], [1.927, 1.927, -3.406], [1.927, 5.781, -3.406], [5.781, 0.0, -2.044], [5.781, 3.854, -2.044], [5.781, 7.708, -2.044], [1.927, 0.0, -2.044], [1.927, 3.854, -2.044], [1.927, 7.708, -2.044], [0.0, 7.708, -0.681], [0.0, 0.0, -0.681], [0.0, 3.854, -0.681], [3.854, 7.708, -0.681], [3.854, 0.0, -0.681], [3.854, 3.854, -0.681], [0.0, 9.634, 0.681], [0.0, 1.927, 0.681], [0.0, 5.781, 0.681], [3.854, 9.634, 0.681], [3.854, 1.927, 0.681], [3.854, 5.781, 0.681], [1.927, 5.781, 2.044], [1.927, 9.634, 2.044], [1.927, 1.927, 2.044], [5.781, 5.781, 2.044], [5.781, 9.634, 2.044], [5.781, 1.927, 2.044], [1.927, 7.708, 3.406], [1.927, 0.0, 3.406], [1.927, 3.854, 3.406], [5.781, 7.708, 3.406], [5.781, 0.0, 3.406], [5.781, 3.854, 3.406], [3.854, 3.854, 4.769], [3.854, 7.708, 4.769], [3.854, 0.0, 4.769], [7.708, 3.854, 4.769], [7.708, 7.708, 4.769], [7.708, 0.0, 4.769], [3.854, 5.772, 6.138], [3.854, 9.642, 6.137], [3.854, 1.927, 6.14], [7.707, 5.772, 6.138], [7.707, 9.642, 6.137], [7.707, 1.927, 6.14], [1.927, 5.788, 7.5], [5.781, 1.926, 7.499], [1.927, 1.926, 7.499], [5.781, 5.788, 7.5], [5.781, 9.628, 7.499], [1.927, 9.628, 7.499], [5.78, 7.708, 8.847], [1.927, 7.708, 8.847], [1.927, 3.844, 8.879], [5.781, 3.844, 8.879], [5.78, 0.009, 8.877], [1.927, 0.009, 8.877], [3.854, 7.703, 10.197], [-0.0, 7.702, 10.197], [3.854, 3.852, 10.244], [-0.0, 3.852, 10.245], [3.854, 0.009, 10.242], [-0.0, 0.009, 10.241], [7.707, 9.583, 11.623], [3.854, 9.583, 11.623], [3.853, 5.838, 11.636], [7.707, 5.838, 11.636], [3.854, 1.922, 11.818], [7.707, 1.92, 11.818], [5.78, 4.264, 12.875], [1.927, 4.264, 12.875], [1.927, 11.114, 12.91], [5.78, 11.113, 12.91], [-0.0, 7.741, 13.841], [3.854, 7.74, 13.84], [-0.0, 1.935, 14.518], [3.854, 1.936, 14.517], [-0.0, 4.866, 15.152], [3.854, 4.864, 15.152], [3.854, 10.721, 15.203], [-0.0, 10.72, 15.204], [5.78, 9.167, 15.582], [1.927, 9.167, 15.582], [1.925, 3.475, 15.928], [5.782, 3.475, 15.928], [1.926, 0.585, 16.985], [1.928, 6.409, 16.798], [5.781, 0.585, 16.985], [5.779, 6.409, 16.798], [-0.0, 9.341, 17.939], [-0.0, 3.588, 18.093], [3.854, 9.339, 17.934], [3.854, 3.587, 18.086], [-0.0, 6.529, 19.084], [0.0, 0.786, 19.195], [3.854, 6.542, 19.075], [3.854, 0.786, 19.19], [1.934, 5.071, 19.758], [1.929, 10.798, 19.708], [5.773, 5.071, 19.758], [5.778, 10.798, 19.708], [1.935, 2.254, 20.917], [1.924, 8.014, 20.776], [5.772, 2.254, 20.917], [5.784, 8.014, 20.776], [-0.0, 10.992, 21.938], [-0.0, 5.188, 22.004], [3.854, 10.986, 21.942], [3.854, 5.214, 22.043]]}}, {"contact_face": "(001)", "contact_strains_percent": [3.6, -5.0], "area_angstrom2": 44.6, "formula": "Ga27P30Si12Y18", "electron_barrier_eV": 0.84, "hole_barrier_eV": 1.39, "interface_energy_J_per_m2": -0.42, "rough_electron_barriers_at_the_semiconductors_upper_and_lower_faces_from_the_field_in_its_middle_eV": [0.64, 1.05], "k_mesh": [6, 4, 1], "largest_force_eV_per_angstrom": 0.079, "relaxation_settled": true, "thickest_mixed_layer_angstrom": 2.3, "contact_atoms": 30, "contact_atoms_over_3.6_angstrom_from_the_semiconductors": 15, "structure_from_the_learned_potential": {"lattice_angstrom": [[3.854, 3.854, 0.0], [-7.707, 3.854, 0.0], [-0.588, 0.208, 41.328]], "species": ["Si", "Si", "Y", "Y", "P", "Y", "P", "P", "Y", "Y", "Ga", "Ga", "Ga", "P", "P", "P", "Ga", "Ga", "Ga", "P", "P", "P", "Ga", "Ga", "Ga", "P", "P", "P", "Ga", "Ga", "Ga", "P", "P", "P", "Ga", "Ga", "Ga", "P", "P", "P", "Ga", "Ga", "Ga", "P", "P", "P", "Ga", "Ga", "Ga", "P", "P", "P", "Ga", "Ga", "Ga", "P", "P", "P", "Ga", "Ga", "Ga", "Y", "Y", "P", "P", "P", "Y", "Y", "Si", "Y", "Si", "Y", "Y", "Si", "Si", "Y", "Y", "Si", "Si", "Y", "Y", "Si", "Si", "Y", "Y", "Si", "Si"], "cartesian_positions_angstrom": [[-5.071, 5.874, -16.46], [-1.363, 4.128, -16.479], [-0.299, 1.112, -16.417], [-3.977, 2.994, -16.412], [0.696, 4.189, -15.526], [-2.595, 5.645, -14.333], [3.529, 4.002, -13.671], [-4.451, 3.714, -13.599], [1.569, 2.108, -13.667], [-2.531, 1.79, -13.224], [-0.489, 3.788, -11.827], [-3.223, 3.927, -11.464], [-0.091, 0.043, -11.398], [0.016, 5.746, -10.317], [-0.05, 1.998, -10.208], [-3.857, 5.787, -10.208], [-1.883, 5.82, -8.864], [-1.985, 1.876, -8.826], [1.892, 1.935, -8.811], [-1.93, 3.859, -7.532], [-5.768, 3.856, -7.488], [1.924, 3.842, -7.459], [-3.835, 3.863, -6.12], [0.008, -0.002, -6.107], [-0.02, 3.851, -6.116], [-3.854, 5.781, -4.769], [0.0, 1.927, -4.769], [-3.854, 1.927, -4.769], [-1.927, 1.927, -3.406], [-1.927, 5.781, -3.406], [1.927, 1.927, -3.406], [-1.927, 3.854, -2.044], [-5.781, 3.854, -2.044], [1.927, 3.854, -2.044], [0.0, 0.0, -0.681], [0.0, 3.854, -0.681], [-3.854, 3.854, -0.681], [0.0, 1.927, 0.681], [-3.854, 1.927, 0.681], [-3.854, 5.781, 0.681], [-1.927, 5.781, 2.044], [1.927, 1.927, 2.044], [-1.927, 1.927, 2.044], [-5.781, 3.854, 3.406], [1.927, 3.854, 3.406], [-1.927, 3.854, 3.406], [0.0, 3.854, 4.769], [-3.854, 3.854, 4.769], [0.0, 0.0, 4.769], [-3.85, 1.936, 6.112], [-3.846, 5.772, 6.143], [-0.01, 1.925, 6.169], [-1.892, 5.758, 7.46], [-5.758, 5.784, 7.497], [-1.979, 1.927, 7.503], [1.893, 3.852, 8.9], [-1.958, 3.88, 8.908], [-5.804, 3.815, 8.932], [-3.904, 4.719, 10.049], [-0.035, 3.213, 10.109], [-0.069, 0.52, 10.226], [-1.793, 6.099, 11.472], [1.992, 2.151, 12.188], [0.11, 4.228, 12.352], [-3.724, 4.124, 12.407], [-7.531, 3.957, 12.652], [-1.767, 2.254, 12.731], [-3.491, 5.751, 14.952], [-6.263, 5.005, 15.172], [0.342, 3.947, 15.209], [-2.432, 2.898, 15.402], [-4.672, 3.268, 17.165], [-0.722, 1.306, 17.168], [-1.823, 4.361, 17.162], [2.084, 2.439, 17.139], [0.394, 4.015, 19.096], [-3.469, 5.941, 19.1], [-2.419, 2.932, 19.109], [-6.26, 4.862, 19.095], [-4.616, 3.265, 21.014], [-0.753, 1.332, 21.014], [-1.81, 4.365, 21.005], [2.047, 2.42, 21.014], [0.403, 4.004, 22.929], [-3.492, 5.967, 22.971], [-2.401, 2.93, 22.911], [-6.295, 4.824, 22.963]]}, "structure_relaxed_in_r2scan": {"lattice_angstrom": [[3.854, 3.854, 0.0], [-7.707, 3.854, 0.0], [-0.718, 0.187, 41.341]], "species": ["Si", "Si", "Y", "Y", "P", "Y", "P", "P", "Y", "Y", "Ga", "Ga", "Ga", "P", "P", "P", "Ga", "Ga", "Ga", "P", "P", "P", "Ga", "Ga", "Ga", "P", "P", "P", "Ga", "Ga", "Ga", "P", "P", "P", "Ga", "Ga", "Ga", "P", "P", "P", "Ga", "Ga", "Ga", "P", "P", "P", "Ga", "Ga", "Ga", "P", "P", "P", "Ga", "Ga", "Ga", "P", "P", "P", "Ga", "Ga", "Ga", "Y", "Y", "P", "P", "P", "Y", "Y", "Si", "Y", "Si", "Y", "Y", "Si", "Si", "Y", "Y", "Si", "Si", "Y", "Y", "Si", "Si", "Y", "Y", "Si", "Si"], "cartesian_positions_angstrom": [[-4.87, 5.926, -16.427], [-1.21, 4.167, -16.466], [-0.144, 1.182, -16.39], [-3.814, 3.006, -16.376], [0.85, 4.154, -15.51], [-2.5, 5.661, -14.315], [3.73, 4.041, -13.787], [-4.323, 3.698, -13.618], [1.704, 2.123, -13.488], [-2.375, 1.748, -13.178], [-0.486, 3.838, -11.741], [-3.262, 3.9, -11.437], [-0.717, 0.016, -11.423], [-0.002, 5.74, -10.27], [-0.073, 1.958, -10.251], [-3.875, 5.807, -10.239], [-1.924, 5.838, -8.886], [-1.967, 1.888, -8.837], [1.885, 1.892, -8.88], [-1.947, 3.868, -7.529], [-5.796, 3.86, -7.478], [1.906, 3.82, -7.489], [-3.851, 3.861, -6.137], [-0.022, -0.005, -6.129], [-0.026, 3.851, -6.142], [-3.854, 5.781, -4.769], [0.0, 1.927, -4.769], [-3.854, 1.927, -4.769], [-1.927, 1.927, -3.406], [-1.927, 5.781, -3.406], [1.927, 1.927, -3.406], [-1.927, 3.854, -2.044], [-5.781, 3.854, -2.044], [1.927, 3.854, -2.044], [0.0, 0.0, -0.681], [0.0, 3.854, -0.681], [-3.854, 3.854, -0.681], [0.0, 1.927, 0.681], [-3.854, 1.927, 0.681], [-3.854, 5.781, 0.681], [-1.927, 5.781, 2.044], [1.927, 1.927, 2.044], [-1.927, 1.927, 2.044], [-5.781, 3.854, 3.406], [1.927, 3.854, 3.406], [-1.927, 3.854, 3.406], [0.0, 3.854, 4.769], [-3.854, 3.854, 4.769], [0.0, 0.0, 4.769], [-3.848, 1.938, 6.109], [-3.833, 5.773, 6.142], [-0.014, 1.93, 6.162], [-1.882, 5.76, 7.486], [-5.755, 5.789, 7.49], [-1.98, 1.933, 7.515], [1.892, 3.853, 8.886], [-1.959, 3.878, 8.906], [-5.812, 3.834, 8.897], [-3.927, 4.721, 10.024], [-0.031, 3.212, 10.124], [-0.065, 0.54, 10.194], [-1.788, 6.032, 11.43], [1.993, 2.095, 12.202], [0.126, 4.2, 12.365], [-3.725, 4.049, 12.374], [-7.531, 3.922, 12.57], [-1.759, 2.23, 12.759], [-3.488, 5.726, 14.928], [-6.271, 4.96, 15.154], [0.339, 3.926, 15.222], [-2.461, 2.893, 15.372], [-4.678, 3.254, 17.163], [-0.719, 1.281, 17.155], [-1.816, 4.33, 17.155], [2.092, 2.404, 17.107], [0.398, 4.003, 19.076], [-3.468, 5.942, 19.099], [-2.422, 2.917, 19.11], [-6.27, 4.837, 19.097], [-4.602, 3.285, 21.038], [-0.734, 1.344, 21.015], [-1.787, 4.382, 21.006], [2.07, 2.457, 21.02], [0.424, 3.996, 22.955], [-3.482, 5.982, 22.984], [-2.384, 2.956, 22.926], [-6.283, 4.859, 23.015]]}}, {"contact_face": "(110)", "contact_strains_percent": [6.5, -4.4], "area_angstrom2": 89.1, "formula": "Ga54P60Si24Y36", "electron_barrier_eV": 1.39, "hole_barrier_eV": 0.84, "interface_energy_J_per_m2": -0.36, "rough_electron_barriers_at_the_semiconductors_upper_and_lower_faces_from_the_field_in_its_middle_eV": [1.53, 1.26], "k_mesh": [6, 2, 1], "largest_force_eV_per_angstrom": 0.103, "relaxation_settled": true, "thickest_mixed_layer_angstrom": 3.2, "contact_atoms": 60, "contact_atoms_over_3.6_angstrom_from_the_semiconductors": 38, "structure_from_the_learned_potential": {"lattice_angstrom": [[3.854, 3.854, 0.0], [-11.561, 11.561, 0.0], [-3.046, 4.36, 41.671]], "species": ["Si", "Si", "Si", "Si", "Si", "Si", "Si", "Si", "Y", "Y", "Y", "Y", "P", "Y", "Y", "Y", "P", "P", "P", "P", "Y", "Ga", "P", "Ga", "Y", "Y", "Ga", "Ga", "Ga", "Ga", "P", "P", "P", "P", "P", "P", "Ga", "Ga", "Ga", "Ga", "Ga", "Ga", "P", "P", "P", "P", "P", "P", "Ga", "Ga", "Ga", "Ga", "Ga", "Ga", "P", "P", "P", "P", "P", "P", "Ga", "Ga", "Ga", "Ga", "Ga", "Ga", "P", "P", "P", "P", "P", "P", "Ga", "Ga", "Ga", "Ga", "Ga", "Ga", "P", "P", "P", "P", "P", "P", "Ga", "Ga", "Ga", "Ga", "Ga", "Ga", "P", "P", "P", "P", "P", "P", "Ga", "Ga", "Ga", "Ga", "Ga", "Ga", "P", "P", "P", "P", "P", "P", "Ga", "Ga", "Ga", "Ga", "Ga", "Ga", "P", "P", "P", "P", "P", "P", "Ga", "Ga", "Ga", "Ga", "Y", "Ga", "Y", "P", "P", "Ga", "P", "P", "P", "P", "Y", "Y", "Y", "Y", "Y", "Y", "Y", "Y", "Si", "Si", "Si", "Si", "Si", "Si", "Si", "Si", "Y", "Y", "Y", "Y", "Y", "Y", "Y", "Y", "Si", "Si", "Si", "Si", "Si", "Si", "Si", "Si", "Y", "Y", "Y", "Y", "Y", "Y", "Y", "Y"], "cartesian_positions_angstrom": [[0.987, 1.232, -17.855], [-4.407, 6.939, -17.921], [-7.771, 9.894, -17.846], [-1.818, 4.13, -17.783], [-7.566, 7.534, -17.436], [-10.2, 10.4, -17.198], [-1.393, 1.72, -17.156], [-4.14, 4.613, -17.089], [-8.186, 12.324, -16.206], [0.636, 3.592, -16.131], [-5.282, 9.152, -16.179], [-2.309, 6.638, -15.962], [-6.857, 6.873, -15.442], [-8.738, 9.046, -14.956], [0.08, 0.304, -14.812], [-2.703, 3.238, -14.791], [-0.663, 5.085, -14.313], [-6.592, 10.722, -14.334], [2.034, 2.205, -14.212], [-3.657, 7.942, -13.651], [-5.385, 5.841, -13.379], [-4.455, 10.368, -13.369], [-10.096, 10.424, -12.941], [-0.872, 2.718, -12.588], [-8.009, 12.11, -12.451], [-1.901, 6.097, -12.21], [-3.435, 3.793, -11.762], [-7.191, 7.685, -11.396], [-4.595, 7.787, -11.296], [-11.24, 11.339, -11.159], [0.025, 1.947, -10.414], [-7.678, 9.758, -10.393], [0.054, 5.715, -10.368], [-3.853, 5.727, -10.227], [-3.87, 9.633, -10.085], [-7.751, 13.296, -9.996], [-1.909, 1.921, -8.969], [-1.808, 5.826, -8.878], [-9.52, 9.594, -8.876], [-5.893, 9.702, -8.841], [1.873, 1.964, -8.775], [-1.932, 9.558, -8.752], [-1.9, 3.852, -7.573], [-5.783, 7.717, -7.511], [-9.663, 11.539, -7.497], [1.899, 3.91, -7.499], [-5.774, 11.575, -7.45], [-1.902, 7.663, -7.43], [-7.698, 7.698, -6.117], [-7.724, 11.579, -6.127], [0.052, 7.705, -6.131], [-3.872, 7.709, -6.12], [-0.011, -0.01, -6.128], [-0.014, 3.862, -6.134], [-7.708, 9.634, -4.769], [-7.708, 13.488, -4.769], [-3.854, 5.781, -4.769], [-3.854, 9.634, -4.769], [0.0, 1.927, -4.769], [0.0, 5.781, -4.769], [-5.781, 5.781, -3.406], [-5.781, 9.634, -3.406], [1.927, 5.781, -3.406], [-1.927, 5.781, -3.406], [-9.634, 9.634, -3.406], [1.927, 1.927, -3.406], [-5.781, 7.708, -2.044], [-5.781, 11.561, -2.044], [-1.927, 3.854, -2.044], [-1.927, 7.708, -2.044], [-9.634, 11.561, -2.044], [1.927, 3.854, -2.044], [0.0, 7.708, -0.681], [-3.854, 7.708, -0.681], [0.0, 0.0, -0.681], [0.0, 3.854, -0.681], [-3.854, 11.561, -0.681], [-7.708, 11.561, -0.681], [-3.854, 5.781, 0.681], [-3.854, 9.634, 0.681], [0.0, 1.927, 0.681], [0.0, 5.781, 0.681], [-7.708, 9.634, 0.681], [-7.708, 13.488, 0.681], [1.927, 5.781, 2.044], [-1.927, 5.781, 2.044], [-9.634, 9.634, 2.044], [1.927, 1.927, 2.044], [-5.781, 5.781, 2.044], [-5.781, 9.634, 2.044], [-1.927, 3.854, 3.406], [-1.927, 7.708, 3.406], [-9.634, 11.561, 3.406], [1.927, 3.854, 3.406], [-5.781, 7.708, 3.406], [-5.781, 11.561, 3.406], [0.0, 0.0, 4.769], [0.0, 3.854, 4.769], [-3.854, 11.561, 4.769], [-7.708, 11.561, 4.769], [0.0, 7.708, 4.769], [-3.854, 7.708, 4.769], [0.05, 1.913, 6.113], [0.03, 5.785, 6.126], [-7.783, 9.645, 6.117], [-7.725, 13.476, 6.162], [-3.843, 5.772, 6.148], [-3.871, 9.649, 6.102], [-5.84, 9.692, 7.394], [1.995, 5.733, 7.462], [-1.956, 9.561, 7.485], [-1.878, 5.841, 7.512], [-9.672, 9.672, 7.562], [-9.646, 13.456, 7.574], [-5.677, 7.76, 8.682], [-1.8, 3.828, 8.75], [2.011, 3.849, 8.91], [-5.92, 11.543, 8.934], [-9.647, 11.551, 8.996], [-2.029, 7.716, 8.984], [-3.806, 11.266, 9.74], [-3.762, 3.99, 9.989], [0.063, 3.892, 10.227], [-7.724, 15.031, 10.436], [-7.815, 11.768, 11.049], [-2.654, 5.978, 11.045], [-4.948, 8.3, 11.265], [-0.303, 6.039, 11.432], [-3.136, 10.288, 11.714], [-0.042, 1.916, 11.811], [-6.642, 9.899, 12.862], [-9.494, 12.735, 13.012], [-3.627, 6.842, 13.147], [-0.892, 3.651, 13.279], [-7.577, 14.643, 13.576], [-1.759, 8.794, 13.614], [-4.584, 11.68, 13.626], [1.086, 5.678, 13.789], [-7.991, 11.266, 14.871], [-2.201, 5.341, 14.954], [-5.145, 8.399, 14.931], [0.709, 2.431, 15.054], [-6.026, 13.214, 15.894], [-3.133, 10.302, 15.879], [-0.292, 7.342, 15.938], [2.654, 4.384, 16.014], [-5.58, 10.794, 16.555], [-2.702, 7.842, 16.562], [-8.408, 13.598, 16.643], [0.212, 4.908, 16.664], [-7.46, 8.858, 17.686], [-10.322, 11.69, 17.774], [-1.707, 3.005, 17.752], [-4.604, 5.937, 17.669], [-6.89, 12.253, 18.802], [1.737, 3.534, 18.846], [-1.217, 6.472, 18.768], [-4.049, 9.38, 18.735], [-8.775, 10.343, 19.947], [-0.151, 1.635, 19.966], [-3.107, 4.571, 19.905], [-5.92, 7.457, 19.895], [-4.474, 11.776, 20.499], [-7.412, 14.637, 20.542], [1.157, 5.993, 20.483], [-1.678, 8.886, 20.482], [-6.318, 9.828, 21.609], [-9.269, 12.701, 21.703], [-0.724, 4.076, 21.618], [-3.554, 6.98, 21.634], [-5.777, 13.31, 22.76], [2.589, 4.623, 22.648], [-0.177, 7.514, 22.684], [-2.98, 10.41, 22.738]]}, "structure_relaxed_in_r2scan": {"lattice_angstrom": [[3.854, 3.854, 0.0], [-11.561, 11.561, 0.0], [-3.046, 4.378, 41.691]], "species": ["Si", "Si", "Si", "Si", "Si", "Si", "Si", "Si", "Y", "Y", "Y", "Y", "P", "Y", "Y", "Y", "P", "P", "P", "P", "Y", "Ga", "P", "Ga", "Y", "Y", "Ga", "Ga", "Ga", "Ga", "P", "P", "P", "P", "P", "P", "Ga", "Ga", "Ga", "Ga", "Ga", "Ga", "P", "P", "P", "P", "P", "P", "Ga", "Ga", "Ga", "Ga", "Ga", "Ga", "P", "P", "P", "P", "P", "P", "Ga", "Ga", "Ga", "Ga", "Ga", "Ga", "P", "P", "P", "P", "P", "P", "Ga", "Ga", "Ga", "Ga", "Ga", "Ga", "P", "P", "P", "P", "P", "P", "Ga", "Ga", "Ga", "Ga", "Ga", "Ga", "P", "P", "P", "P", "P", "P", "Ga", "Ga", "Ga", "Ga", "Ga", "Ga", "P", "P", "P", "P", "P", "P", "Ga", "Ga", "Ga", "Ga", "Ga", "Ga", "P", "P", "P", "P", "P", "P", "Ga", "Ga", "Ga", "Ga", "Y", "Ga", "Y", "P", "P", "Ga", "P", "P", "P", "P", "Y", "Y", "Y", "Y", "Y", "Y", "Y", "Y", "Si", "Si", "Si", "Si", "Si", "Si", "Si", "Si", "Y", "Y", "Y", "Y", "Y", "Y", "Y", "Y", "Si", "Si", "Si", "Si", "Si", "Si", "Si", "Si", "Y", "Y", "Y", "Y", "Y", "Y", "Y", "Y"], "cartesian_positions_angstrom": [[0.99, 1.236, -17.834], [-4.458, 6.932, -17.862], [-7.727, 9.877, -17.82], [-1.871, 4.111, -17.753], [-7.49, 7.471, -17.446], [-10.219, 10.397, -17.21], [-1.42, 1.711, -17.15], [-4.215, 4.586, -17.073], [-8.19, 12.322, -16.19], [0.618, 3.589, -16.13], [-5.261, 9.214, -16.132], [-2.3, 6.532, -15.963], [-6.855, 7.016, -15.36], [-8.741, 9.074, -14.952], [0.078, 0.341, -14.801], [-2.72, 3.232, -14.773], [-0.628, 5.032, -14.244], [-6.594, 10.736, -14.28], [2.046, 2.226, -14.195], [-3.643, 7.939, -13.654], [-5.286, 5.754, -13.506], [-4.42, 10.389, -13.354], [-10.074, 10.432, -12.944], [-0.852, 2.772, -12.581], [-8.008, 12.136, -12.428], [-1.894, 6.102, -12.2], [-3.425, 3.776, -11.751], [-7.208, 7.675, -11.4], [-4.618, 7.786, -11.339], [-11.24, 11.363, -11.181], [0.034, 1.962, -10.413], [-7.671, 9.762, -10.404], [0.04, 5.695, -10.353], [-3.875, 5.733, -10.258], [-3.876, 9.622, -10.094], [-7.743, 13.327, -9.992], [-1.902, 1.913, -8.975], [-1.835, 5.824, -8.894], [-9.508, 9.606, -8.888], [-5.887, 9.7, -8.852], [1.868, 1.961, -8.782], [-1.935, 9.552, -8.782], [-1.909, 3.848, -7.578], [-5.786, 7.711, -7.522], [-9.655, 11.543, -7.496], [1.903, 3.907, -7.494], [-5.772, 11.581, -7.458], [-1.908, 7.664, -7.44], [-7.694, 7.698, -6.124], [-7.722, 11.579, -6.131], [0.048, 7.702, -6.136], [-3.875, 7.707, -6.128], [-0.009, -0.012, -6.133], [-0.019, 3.864, -6.141], [-7.708, 9.634, -4.769], [-7.708, 13.488, -4.769], [-3.854, 5.781, -4.769], [-3.854, 9.634, -4.769], [0.0, 1.927, -4.769], [0.0, 5.781, -4.769], [-5.781, 5.781, -3.406], [-5.781, 9.634, -3.406], [1.927, 5.781, -3.406], [-1.927, 5.781, -3.406], [-9.634, 9.634, -3.406], [1.927, 1.927, -3.406], [-5.781, 7.708, -2.044], [-5.781, 11.561, -2.044], [-1.927, 3.854, -2.044], [-1.927, 7.708, -2.044], [-9.634, 11.561, -2.044], [1.927, 3.854, -2.044], [0.0, 7.708, -0.681], [-3.854, 7.708, -0.681], [0.0, 0.0, -0.681], [0.0, 3.854, -0.681], [-3.854, 11.561, -0.681], [-7.708, 11.561, -0.681], [-3.854, 5.781, 0.681], [-3.854, 9.634, 0.681], [0.0, 1.927, 0.681], [0.0, 5.781, 0.681], [-7.708, 9.634, 0.681], [-7.708, 13.488, 0.681], [1.927, 5.781, 2.044], [-1.927, 5.781, 2.044], [-9.634, 9.634, 2.044], [1.927, 1.927, 2.044], [-5.781, 5.781, 2.044], [-5.781, 9.634, 2.044], [-1.927, 3.854, 3.406], [-1.927, 7.708, 3.406], [-9.634, 11.561, 3.406], [1.927, 3.854, 3.406], [-5.781, 7.708, 3.406], [-5.781, 11.561, 3.406], [0.0, 0.0, 4.769], [0.0, 3.854, 4.769], [-3.854, 11.561, 4.769], [-7.708, 11.561, 4.769], [0.0, 7.708, 4.769], [-3.854, 7.708, 4.769], [0.047, 1.913, 6.109], [0.031, 5.785, 6.126], [-7.775, 9.647, 6.121], [-7.719, 13.48, 6.155], [-3.844, 5.772, 6.151], [-3.87, 9.65, 6.105], [-5.835, 9.689, 7.402], [1.993, 5.716, 7.463], [-1.962, 9.559, 7.485], [-1.877, 5.837, 7.514], [-9.667, 9.667, 7.556], [-9.641, 13.46, 7.555], [-5.667, 7.754, 8.684], [-1.797, 3.814, 8.729], [2.008, 3.835, 8.909], [-5.916, 11.548, 8.937], [-9.662, 11.558, 8.963], [-2.015, 7.723, 8.99], [-3.804, 11.244, 9.727], [-3.742, 4.015, 9.996], [0.053, 3.904, 10.21], [-7.706, 15.05, 10.432], [-7.858, 11.735, 11.014], [-2.643, 6.015, 11.019], [-4.953, 8.291, 11.26], [-0.298, 6.044, 11.401], [-3.156, 10.292, 11.726], [-0.018, 1.928, 11.84], [-6.66, 9.904, 12.852], [-9.477, 12.705, 13.001], [-3.603, 6.84, 13.125], [-0.917, 3.641, 13.301], [-7.612, 14.63, 13.623], [-1.754, 8.798, 13.62], [-4.574, 11.655, 13.665], [1.059, 5.674, 13.765], [-8.0, 11.252, 14.882], [-2.197, 5.351, 14.965], [-5.124, 8.389, 14.925], [0.698, 2.415, 15.054], [-6.026, 13.218, 15.905], [-3.116, 10.313, 15.904], [-0.282, 7.366, 15.933], [2.646, 4.397, 16.011], [-5.591, 10.777, 16.539], [-2.694, 7.82, 16.55], [-8.421, 13.589, 16.626], [0.22, 4.895, 16.648], [-7.464, 8.852, 17.701], [-10.349, 11.695, 17.787], [-1.705, 3.001, 17.766], [-4.596, 5.938, 17.692], [-6.889, 12.253, 18.805], [1.726, 3.544, 18.848], [-1.193, 6.457, 18.778], [-4.036, 9.37, 18.733], [-8.77, 10.357, 19.943], [-0.16, 1.676, 19.975], [-3.086, 4.582, 19.91], [-5.917, 7.469, 19.91], [-4.487, 11.739, 20.512], [-7.44, 14.636, 20.552], [1.16, 5.956, 20.523], [-1.68, 8.862, 20.492], [-6.354, 9.838, 21.627], [-9.273, 12.69, 21.721], [-0.723, 4.069, 21.653], [-3.563, 6.969, 21.652], [-5.807, 13.283, 22.709], [2.626, 4.626, 22.693], [-0.195, 7.53, 22.695], [-2.981, 10.398, 22.738]]}}], "notes_on_the_results": {"notes": ["in cells 1, 2 and 3 the two interfaces together are rich in the semiconductor's anions, as the search could choose among a face's endings and add atoms; a real contact with fewer to draw on could have another barrier", "in all of its cells the two crystals have mixed, so the interface isn't abrupt: the barrier there is that of the mixed layer found, and not of the contact's own crystal and face, and the interface energy includes the heat of that reaction, as far as this thin cell and short search let it go", "the search could add or remove atoms at the chemical potentials given, as if from a reservoir, and the interface energy includes what that gained; had the two crystals been their only source, with pure elements left over, the same cells would give 0.87 J/m², or less if those elements reacted in turn"]}, "run_times": ["structure search with the learned potential PET-MAD, 7 runs (87 to 174 atoms): 405 to 901 s each on 16 vCPUs (AMD EPYC).", "r²SCAN relaxation in our DFT code, 3 runs (87 to 174 atoms): 100 to 647 s each on 16 vCPUs (AMD EPYC).", "r²SCAN single point in our DFT code (160 atoms): 925 s on 16 vCPUs (Intel Xeon).", "r²SCAN single point in our DFT code, 2 runs (87 to 174 atoms): 112 to 279 s each on 16 vCPUs (Intel Xeon)."]}